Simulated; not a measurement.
{"formula": "Ca5Zn2Ga", "space_group": "I4/mcm", "property": "electric field gradients and quadrupole couplings", "method": {"name": "r²SCAN", "program": "dft", "known_error": "These runs use the DFT code's usual PAW data, as the ground state did."}, "notes": ["The gradients are for atoms at rest. Vzz is the tensor's principal value of largest size. A coupling is the size of eQVzz/h, for the isotope's tabulated quadrupole moment Q (Stone, IAEA, INDC(NDS)-0833, 2021). A site's number counts its element's sites in the structure's order.", "The gradients are those of the magnetic state, whose order, uneven filling of the orbitals or slight distortion can give a site a gradient or an asymmetry that the structure's symmetry forbids. Where it makes a site's atoms differ, the largest is given. An NQR line leaves out the hyperfine field of that order, which would split it."], "caution": "Some of these results are doubtful; see the notes after them.", "values": {"sites": {"Ca1": {"Vzz_1e21_V_per_m2": 1.39, "asymmetry": 0.0, "isotope": "43Ca", "quadrupole_coupling_size_MHz": 1.37, "highest_NQR_line_MHz": 0.295}, "Ca2": {"Vzz_1e21_V_per_m2": 1.6, "asymmetry": 0.05, "isotope": "43Ca", "quadrupole_coupling_size_MHz": 1.58, "highest_NQR_line_MHz": 0.338}, "Zn": {"Vzz_1e21_V_per_m2": -2.28, "asymmetry": 0.83, "isotope": "67Zn", "quadrupole_coupling_size_MHz": 6.74, "highest_NQR_line_MHz": 1.83}, "Ga": {"Vzz_1e21_V_per_m2": 3.25, "asymmetry": 0.0, "Vzz_axis": "along c", "isotope": "69Ga", "quadrupole_coupling_size_MHz": 13.4, "highest_NQR_line_MHz": 6.72}}}, "structure": {"cell": {"a": 7.687, "c": 15.755}, "sites": [["Ca", "4c", 0, 0, 0], ["Ca", "16l", 0.179, 0.679, 0.1489], ["Zn", "8h", 0.3894, 0.8894, 0], ["Ga", "4a", 0, 0, 0.25]], "relaxed_in": "r²SCAN", "starting_structure": "a calculated one from the Alexandria database"}, "ground_state": {"method": "r²SCAN", "program": "dft", "energy_above_hull_meV_per_atom": 1, "magnetic_order": "ferromagnetic", "kind_of_order_is_decided_in_this_method": false}, "notes_on_the_results": {"notes": ["By Löwdin's projections in the DFT code, Ga's p orbital along the axis of Vzz holds 1.01 electrons, and the two across it 1.08 each on average. These counts move charge from anions to cations, so they compare only between sites with like neighbours, and to about 0.03 electron. In our tests an imbalance of under 0.2 electron followed the gradient poorly.", "At Ca1, Ca2 and Zn, a coarser mesh of k-points may change the gradient by up to a quarter, or by 0.04 × 10²¹ V/m² where it is small.", "Where the asymmetry is near 1, Vzz's sign and axis say little.", "The remaining notes are on the crystal's structure and ground state.", "The magnetic order is undecided, since no order with opposed spins was tried. DFT often gives a metal weak moments that the real one lacks, so this one's may not be real."]}, "run_times": {"this_property": ["r²SCAN single point with electric field gradients (16 atoms, 392 k-points, spin-polarised): 7.7 min on 4 vCPUs (Intel Xeon).", "r²SCAN single point with electric field gradients on a coarser k-mesh as a check (16 atoms, 200 k-points, spin-polarised): 2.1 min on 4 vCPUs (Intel Xeon).", "r²SCAN single point, 2 runs (16 atoms, 200 k-points, spin-polarised): 56 to 60 s each on 16 vCPUs (AMD EPYC).", "Together these used 70 vCPU-minutes."]}}